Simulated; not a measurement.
{"formula": "V2(PO4)3", "space_group": "P-1", "property": "a calculation that gave no result", "of": {"calculation": "the phonons' Boltzmann equation", "settings": {"functional": "r2SCAN+U", "temperature": 300, "grain": 100}}, "method": {"name": "the phonons' Boltzmann equation, for the crystal as relaxed in r²SCAN+U (U = 1 eV on V)", "program": "dft"}, "notes": ["The remaining notes are on the crystal's structure and ground state.", "r²SCAN+U can choose the wrong magnetic order, or give one to a crystal that really has none.", "A U can give moments to a compound with one d electron that really has none, as it does the metal SrVO₃, and VO₂, whose ions really pair.", "With a U, an order of the d orbitals can distort a crystal far more than it really does."], "caution": "Some of these results are doubtful; see the notes after them.", "structure": {"cell": {"a": 8.287, "b": 8.318, "c": 8.599, "alpha": 61.4, "beta": 61.51, "gamma": 60.28}, "sites": [["V", "2i", 0.1398, 0.1332, 0.0838], ["V", "2i", 0.3541, 0.3627, 0.4271], ["P", "2i", 0.0234, 0.4673, 0.2538], ["P", "2i", 0.2489, 0.9701, 0.751], ["P", "2i", 0.4684, 0.7507, 0.2512], ["O", "2i", 0.0087, 0.3636, 0.9224], ["O", "2i", 0.0917, 0.9044, 0.7712], ["O", "2i", 0.0993, 0.2742, 0.2169], ["O", "2i", 0.162, 0.5298, 0.5808], ["O", "2i", 0.1869, 0.4676, 0.2921], ["O", "2i", 0.1931, 0.9919, 0.9403], ["O", "2i", 0.2318, 0.1651, 0.5984], ["O", "2i", 0.2684, 0.9108, 0.235], ["O", "2i", 0.3735, 0.1846, 0.925], ["O", "2i", 0.4476, 0.8127, 0.7163], ["O", "2i", 0.4763, 0.5586, 0.2648], ["O", "2i", 0.488, 0.7434, 0.423]], "relaxed_in": "r²SCAN+U (U = 1 eV on V)", "starting_structure": "a calculated one from the Materials Project"}, "ground_state": {"method": "r²SCAN+U", "program": "dft", "energy_above_hull_meV_per_atom": 25, "magnetic_order": "ferromagnetic", "kind_of_order_is_decided_in_this_method": false}, "notes_on_the_results": {"notes": ["Those differ slightly, which adds to the error of any difference between the runs, and can by itself fail a check.", "The conductivity isn't settled, since in 2 of the first 2 pairs of displaced supercells the electrons settled with other magnetic moments than the crystal's at rest.", "The remaining notes are on the crystal's structure and ground state.", "The crystal's relaxation began in space group R-3c with 34 atoms in the primitive cell, and didn't keep that symmetry."]}, "run_times": {"this_calculation": ["Drawing of randomly displaced supercells: 12 s on 4 vCPUs (AMD EPYC).", "r²SCAN+U single point, with its SCF unconverged, 2 runs (340 atoms, 2 k-points, spin-polarised): 57 to 59 min each on 32 vCPUs (Intel Xeon).", "r²SCAN+U single point, 2 runs (340 atoms, 2 k-points, spin-polarised): 7.4 to 15 h each on 32 vCPUs (Intel Xeon).", "r²SCAN+U single point (204 atoms, 4 k-points, spin-polarised): 45 min on 16 vCPUs (AMD EPYC).", "r²SCAN+U single point (204 atoms, 4 k-points, spin-polarised): 2.7 min on 16 vCPUs (AMD EPYC).", "Together these used 802 vCPU-hours."]}}